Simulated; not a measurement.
{"what": "Modifying a surface, as before an etch: added H, on bare Cu(111)", "coverage": "1 H atom in the cell, which is 1.5 per nm², or 1/12 for each (1×1) cell of the unreconstructed face", "series": "The coverage changes, through 1, 3, 4, 6, 9, 12 and 18 in the cell.", "method": "Plane-wave PAW DFT in our DFT code, with a smooth cutoff centred on 570 eV, a shifted 4×4 mesh, a dipole correction, and Gaussian smearing of 0.2 eV, extrapolated to zero. Slabs and gases were relaxed in r²SCAN+rVV10. RPBE and rev-vdW-DF2 are single points on the r²SCAN+rVV10 structures and lattice, and of those only rev-vdW-DF2 has dispersion. The cell keeps the untreated lattice, so a modified layer can be strained. Energies have no zero-point, thermal or spin–orbit terms, and none is a barrier. Each slab's energy had a search for lower electronic states, spin-polarised ones included. Each gas is the lowest of a few shapes, in each functional's own lowest spin, which needn't be the measured ground state.", "starting_surface": "Cu₆₀, over 65.9 Å². The slab was cut from the bulk crystal, with 5 atomic layers. The lowest 2 are held at the bulk's places.", "search": "Basin hopping with short anneals, on the learned potentials PET-MAD-XS and PET-MAD-S (1.6), which have no spin, tried 7,068 structures, with the added atoms on the surface, in its bonds and beneath it. The lowest structures with other added elements were also tried here, first on a learned potential. The surface's own atoms could move, but none was added or lost. A structure didn't count if a molecule had come off (but for a hydride that hydrogen bonds hold), if two like added atoms had bonded, if one lay among the held atoms, or if it stood over 6 Å above the starting top. DFT calculated 4 of them and relaxed 3, with PET-MAD-S choosing the optimiser's steps. DFT ranked them without spin, apart from the few that had a search for lower states. The lowest in this cell needn't be the real surface's form, nor one that it can reach.", "known_errors": "This kind's check against measurements passed for structures, and missed for energies and levels. In r²SCAN+rVV10, 25 bond lengths of adatoms on metals, Si and Ge were off by a mean 1.3% (0.03 Å), and the commonest site was right in all 30 layers, though for I on Ni(100) the lowest structure was a rebuilt one, and not the measured overlayer. It overbound H, O, Cl and I on metals by a mean 12% of the bond to the free atom (0.41 eV in 14 cases, against a mark of 8%), and by 28% in the four with a halogen. On those 14, rev-vdW-DF2 erred by 12% and RPBE by 5%. They take the lowest calculated coverage, which can be below the measured one. In r²SCAN+rVV10, eight changes of a work function, ionisation energy or electron affinity were off by a mean 38% (0.51 eV, against a mark of 25%), and 11 of 12 measured signs were right. The largest error was 87% (2.6 eV), for O on diamond, where the search found a rebuilt layer that the real surface needn't have. Against nine measured enthalpies of reactions among main-group gases, the bare electronic energies were off by a mean 2% (0.16 eV) in r²SCAN+rVV10, 8% in RPBE, 5% in rev-vdW-DF2 and 2% in HSE06. Against four of tungsten's fluorides, which also lack spin–orbit coupling, r²SCAN+rVV10 overbound by a mean 7% (0.9 eV). Removal energies haven't been checked against measurements, and aren't etch rates. They can jump by several eV between coverages, with how well the hole heals. Of about 1,600 whose remaining atoms another calculation also reached, a fifth were over 10% lower with the rest in its lowest known form. RPBE's removal energies can be far below the others'. In one test each on Si, TiN and HfO₂, relaxing the slabs in RPBE at its own volume raised them by 1, 5 and 19% (up to 0.65 eV), which closed under a fifth of that difference. A second search, twice as hard and from another seed, ended over 0.05 eV a cell above or below the first in 3 of 78 plain overlayers, and in 33 of 76 rebuilt layers. Those 33 differed by a median 3% of the mean reaction energy (0.04 eV), and four by over 10%. On the same structures and one k-point, VASP differed from our DFT code by a mean 0.7% in both 173 reaction energies (0.01 eV) and 100 removal energies (0.03 eV).", "lowest_structure_in_r²SCAN+rVV10": "The added atoms lie on the surface, and break none of its back bonds.", "reaction_energies_eV (negative is downhill)": [{"reaction": "1/2 H₂(g) → H(surface)", "mean_from_the_starting_surface": {"r²SCAN+rVV10": -0.37, "RPBE": -0.06, "rev-vdW-DF2": -0.2}, "methods_on_its_sign": "they agree"}, {"reaction": "H(g) → H(surface)", "mean_from_the_starting_surface": {"r²SCAN+rVV10": -2.7, "RPBE": -2.34, "rev-vdW-DF2": -2.63}, "methods_on_its_sign": "they agree"}], "taking_off_an_atom": {"about": "The energy to take one atom of the surface into the gas, alone or with ligands from within 5 Å. PET-MAD-S ranked up to 12 unlike atoms that have enough within that reach, mostly with only their own and the nearest others, and DFT relaxed what the easiest of those left behind. That had no further search, so each value is an upper bound on its reaction's energy in this cell. A lone atom was taken from a modified site. Bonds and moves are net changes, since a like atom can drop into the hole. Only these products were tried.", "from_this_surface": [{"leaves_as": "Cu(g)", "its_unpaired_electrons_in_r²SCAN+rVV10": 1, "energy_eV": {"r²SCAN+rVV10": 5.0, "RPBE": 3.65, "rev-vdW-DF2": 4.32}, "methods_on_the_sign": "they agree", "bonds_cut": {"Cu–Cu": 9, "Cu–H": 1}, "net_bonds_gained_by_the_rest": {"Cu–H": 1}, "atoms_tried": 1, "largest_move_of_the_rest_Å": 1.39}, {"leaves_as": "CuH(g)", "its_unpaired_electrons_in_r²SCAN+rVV10": 0, "energy_eV": {"r²SCAN+rVV10": 4.8, "RPBE": 3.29, "rev-vdW-DF2": 3.99}, "methods_on_the_sign": "they agree", "bonds_cut": {"Cu–Cu": 9, "Cu–H": 3}, "its_ligands": "It had none of its 1 ligand, and took 1 from other atoms.", "atoms_tried": 3, "largest_move_of_the_rest_Å": 0.08}], "from_the_starting_surface": [{"leaves_as": "Cu(g)", "its_unpaired_electrons_in_r²SCAN+rVV10": 1, "energy_eV": {"r²SCAN+rVV10": 5.08, "RPBE": 3.77, "rev-vdW-DF2": 4.41}, "methods_on_the_sign": "they agree", "bonds_cut": {"Cu–Cu": 9}, "atoms_tried": 1, "largest_move_of_the_rest_Å": 0.04}]}, "the_modified_layer": {"about": "All in r²SCAN+rVV10, as means over each group. For the surface's own atoms, two numbers are the values before and after the modification. Bonds are judged by distance. A back bond joins two of the starting surface's atoms, other than H and terminal groups, and counts as broken once it's 25% longer or another atom has gone into it. ICOHP (more negative for a stronger covalent bond, and not a bond energy) and the bond order ICOBI come from our DFT code's own, still provisional projection, and compare only between bonds of the same elements. Bader's charges are left out where their basins are in doubt. Löwdin's depend on the projection, and show only trends.", "added_atoms": [{"atoms": "1 H, bonded to 3 Cu, in an fcc hollow", "height_over_those_Å": 0.94, "Bader_charge_e": -0.3, "Löwdin_charge_e": -0.37, "H–Cu": {"length_Å": 1.728, "ICOHP_eV": -1.29, "ICOBI": 0.17}}], "lowest_and_highest_added_atom_over_the_starting_top_Å": [0.98, 0.98], "mean_distance_to_the_nearest_like_added_atom_Å": {"H": 8.72}, "the_surface's_atoms": [{"atoms": "3 Cu, bonded to 1 H of the added atoms", "rise_Å": 0.04, "Bader_charge_e": [-0.03, 0.09], "change_of_Löwdin_charge_e": 0.14, "back_bonds_an_atom": {"before": 9.0, "kept": 9.0}, "kept_back_bonds": {"to": "Cu", "length_Å": [2.513, 2.527], "ICOHP_eV": [-0.86, -0.79], "ICOBI": [0.123, 0.112]}}], "broken_back_bonds_in_the_cell": 0}, "levels_eV": {"work_function_before_and_after": {"r²SCAN+rVV10": [4.95, 4.92], "RPBE": [4.66, 4.64], "rev-vdW-DF2": [5.06, 5.04]}, "its_change": {"r²SCAN+rVV10": -0.03, "RPBE": -0.02, "rev-vdW-DF2": -0.02}}, "other_structures": {"others_that_r²SCAN+rVV10_relaxed_to_within_0.01_to_0.2_eV_a_cell": 2, "some_with_other_sites_or_bonds (which needn't be the next lowest)": [{"r²SCAN+rVV10_energy_above_this_one_eV_a_cell": 0.01, "added_atoms": "1 H bonded to 3 Cu, in an hcp hollow. Broken bonds of the surface's own: 0."}, {"r²SCAN+rVV10_energy_above_this_one_eV_a_cell": 0.17, "added_atoms": "1 H bonded to 3 Cu. Broken bonds of the surface's own: 20. New ones: 20."}]}, "structure": {"about": "Relaxed in r²SCAN+rVV10, in Cartesian Å, and without its 36 deepest atoms.", "cell": [[8.721, 0.0, 0.0], [-4.36, 7.553, 0.0], [0.0, 0.0, 28.0]], "added": ["H -2.18 6.29 11.17"], "others": ["Cu 5.81 5.03 10.24", "Cu -2.91 7.55 10.24", "Cu -0.73 6.29 10.24", "Cu 3.63 3.78 10.19", "Cu 5.82 2.52 10.19", "Cu 1.46 2.51 10.19", "Cu 5.81 0.00 10.19", "Cu 1.45 5.03 10.19", "Cu 7.99 1.25 10.19", "Cu 3.64 1.28 10.18", "Cu -0.72 3.76 10.18", "Cu 3.61 6.29 10.18", "Cu 5.09 3.79 8.18", "Cu 0.73 1.23 8.17", "Cu 0.70 6.29 8.17", "Cu 5.08 1.25 8.15", "Cu 2.90 2.51 8.15", "Cu 7.26 2.51 8.15", "Cu 2.90 5.03 8.15", "Cu 0.72 3.77 8.15", "Cu 2.90 7.55 8.15", "Cu -1.46 5.03 8.14", "Cu -1.46 7.55 8.14", "Cu 5.08 6.29 8.14"]}, "run_times": ["r²SCAN+rVV10 relaxation of the starting surface in our DFT code, with other functionals' single points (60 atoms): 831 s on 16 vCPUs (AMD EPYC).", "r²SCAN+rVV10 relaxations of a gas in our DFT code, with other functionals' single points, 4 runs (1 to 2 atoms): 29 to 164 s each on 8 vCPUs (AMD EPYC).", "r²SCAN+rVV10 relaxations with the treatment undone, in our DFT code (60 atoms): 66 s on 32 vCPUs (AMD EPYC).", "r²SCAN+rVV10 relaxations of the surfaces that products leave behind, in our DFT code, with other functionals' single points, 2 runs (59 atoms): 465 to 1,635 s each on 32 vCPUs (AMD EPYC, Intel Xeon).", "basin hopping on the learned potentials PET-MAD-XS and PET-MAD-S (1.6), 2 runs (61 atoms): 610 to 643 s each on 16 vCPUs (Intel Xeon).", "r²SCAN+rVV10 relaxations of a coverage's candidates in our DFT code, with other functionals' single points (61 atoms): 1,742 s on 32 vCPUs (AMD EPYC).", "relaxations with a learned potential, and not DFT (61 atoms): 1 s on one shared H100."]}